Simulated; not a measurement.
{"formula": "MnGeON", "space_group": "P4/nmm", "property": "vacancy", "of": {"defect": "Mn vacancy", "charge": 0}, "method": {"name": "r²SCAN+rVV10 supercell, relaxed in a fixed cell", "program": "dft", "known_error": "In 25 pure metals the vacancy's energy was 0.3 eV from the measured one on average and up to 1.1 eV off; no alloy or metallic compound was checked, and of magnetic compounds only two oxides, whose O vacancies were 0.3 and 0.9 eV too high."}, "notes": ["The remaining notes are on the crystal's structure and ground state.", "r²SCAN+rVV10 can give a metal moments that are too large, or that the real one lacks, and can choose the wrong order."], "caution": "The crystal's structure or ground state is in some doubt; see the notes after the results.", "values": {"formation_energy_with_its_atom_put_in_its_element_eV": null, "element_as": null, "change_of_net_moment_muB": null}, "structure": {"origin_choice": 2, "cell": {"a": 3.658, "c": 8.146}, "sites": [["Mn", "2a", 0.75, 0.25, 0], ["Ge", "2c", 0.25, 0.25, 0.3772], ["O", "2b", 0.75, 0.25, 0.5], ["N", "2c", 0.25, 0.25, 0.9292]], "relaxed_in": "r²SCAN+rVV10", "starting_structure": "a calculated one from the Open Quantum Materials Database"}, "ground_state": {"method": "r²SCAN+rVV10", "program": "dft", "energy_above_hull_meV_per_atom": 349, "magnetic_order": "antiferromagnetic"}, "notes_on_the_results": {"notes": ["Its energy isn't settled. Of the 29 atoms over 5.1 Å away, it moves 4 by more than the 0.5 Å that is allowed. The largest such move is O's 0.60 Å, so the supercell may be too small for it, or the crystal unstable. The crystal itself has a lower form, into which the defect lets it relax. With the atom put back, the supercell of 64 atoms relaxes to 17 meV per atom under the crystal, or 1.10 eV in all. There O has moved furthest, by 0.61 Å, and to within 0.1 Å the space group is I-42m. In a supercell of 64 atoms that repeats every 10.3 Å, the calculation gave 4.44 eV for the vacancy, against antiferromagnetic δ-Mn (space group Im-3m, lower in r²SCAN+rVV10 than its usual form). The vacancy is set against the supercell relaxed without it, which lies 1.10 eV under the undistorted crystal. The cell's net moment changed by 6.09 μB. A lone vacancy's energy in this crystal may be very different, so nothing here counts as a value. A learned potential (PET-OMat) finds the crystal itself ready to distort, as DFT does, so DFT started from the undistorted crystal. Other minima weren't looked for, and one may be lower.", "The remaining notes are on the crystal's structure and ground state.", "Another structure of this formula, one from OQMD in space group Pmc2_1, lies 8 meV per atom below the crystal.", "The ground state's bands, in r²SCAN+rVV10, touch or overlap only slightly, and that functional can close a real gap."]}, "run_times": {"this_property": ["The learned potential PET-OMat, relaxations of a supercell with a vacancy (63 atoms, 1 defect position): 38 s on 16 vCPUs (AMD EPYC).", "r²SCAN+rVV10 relaxation in a fixed cell, 2 runs (16 k-points, spin-polarised): 47 s (64 atoms, 7 steps) and 1.7 min (63 atoms, 12 steps) on 16 vCPUs (AMD EPYC).", "r²SCAN+rVV10 single point, 3 runs (spin-polarised): from 15 s (8 atoms, 1,600 k-points) to 2.5 min (63 atoms, 200 k-points) on 16 vCPUs (AMD EPYC), summing to 5.2 min.", "r²SCAN+rVV10 single point (8 atoms, 128 k-points, spin-polarised): 11 s on 4 vCPUs (AMD EPYC).", "Together these used 2.2 vCPU-hours.", "Its runs, timed or not, include those on the perfect crystal, but not any shared ones behind its element's energy."]}}